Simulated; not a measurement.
{"material": "amorphous In₆₇Mg₁₉W₁₄ oxide", "nominal_atomic_percent": {"In": 25.62, "Mg": 7.27, "O": 61.76, "W": 5.35}, "how_its_cells_were_made": "The learned potential PET-MAD-S 1.6 cooled 6 melts of about 101 atoms (starting temperature 3200 to 3400 K) at 70 to 75 K/ps, with its pressure corrected to DFT's, to 45% of their starting temperature, and then to 300 K in a few ps. VASP, in r²SCAN+rVV10 without spin, then relaxed each glass's atoms and volume at 0 K. Springs kept the hot anions from pairing. So fast a quench leaves more disorder than a real glass has, and the composition may really crystallise or unmix.", "cell": "Number 5 of 6. One cell's values scatter about the glass's.", "atoms_in_the_cell": {"In": 26, "Mg": 8, "O": 62, "W": 5}, "structure": {"method": "A learned potential's quench, last relaxed in r²SCAN+rVV10 by our DFT code.", "cubic_cell_side_angstrom": 10.928, "positions_angstrom": {"In": [[4.06, 0.81, 2.33], [3.87, 2.25, 5.34], [1.57, 0.38, 0.02], [3.61, 6.35, 3.2], [9.53, 10.81, 9.39], [0.5, 5.8, 1.86], [1.32, 5.5, 9.15], [1.3, 2.64, 3.01], [9.57, 5.0, 4.6], [1.78, 4.73, 5.56], [2.14, 10.59, 5.43], [9.58, 7.15, 10.24], [8.86, 7.5, 7.27], [1.54, 2.26, 8.28], [0.49, 7.63, 5.26], [6.57, 1.27, 0.43], [9.58, 0.49, 2.61], [1.01, 9.0, 2.14], [4.41, 5.08, 8.41], [8.8, 7.54, 2.34], [3.32, 3.48, 0.47], [3.65, 8.3, 0.41], [6.69, 9.1, 9.62], [5.86, 6.11, 0.69], [6.18, 9.18, 2.81], [10.57, 3.3, 10.84]], "Mg": [[3.53, 7.28, 6.37], [9.65, 4.46, 7.53], [8.23, 9.41, 4.89], [7.0, 1.29, 4.27], [5.59, 9.8, 6.17], [4.13, 0.08, 8.47], [7.7, 4.61, 9.69], [5.09, 3.84, 2.95]], "O": [[2.88, 4.07, 9.49], [2.07, 8.69, 6.9], [0.5, 4.37, 3.87], [8.37, 3.3, 0.09], [0.22, 7.36, 8.54], [5.81, 4.83, 9.88], [8.73, 8.75, 9.07], [2.13, 7.18, 1.96], [10.3, 6.82, 3.65], [8.78, 0.47, 4.86], [5.43, 5.56, 4.23], [6.36, 10.35, 4.46], [0.56, 9.86, 9.36], [9.83, 8.72, 5.96], [8.74, 5.91, 8.63], [7.7, 1.59, 2.24], [10.51, 7.76, 1.11], [4.87, 8.09, 5.15], [9.89, 3.01, 6.12], [0.06, 1.25, 4.21], [2.7, 9.93, 1.22], [2.36, 3.03, 6.55], [10.91, 1.44, 9.9], [6.76, 4.4, 1.9], [2.39, 6.63, 4.89], [5.36, 6.28, 6.92], [10.11, 2.5, 1.91], [10.92, 10.61, 1.29], [4.99, 2.39, 1.14], [3.15, 3.88, 3.96], [5.65, 9.89, 8.11], [8.27, 3.39, 3.96], [9.34, 5.04, 2.09], [4.19, 5.09, 1.57], [5.82, 1.56, 9.16], [9.23, 0.68, 7.47], [2.22, 7.3, 10.01], [1.23, 9.27, 4.18], [4.91, 7.67, 2.06], [3.88, 0.28, 6.45], [0.78, 0.72, 6.7], [0.16, 3.79, 8.65], [7.8, 7.0, 0.55], [6.71, 1.34, 6.36], [7.91, 3.39, 8.1], [10.77, 5.69, 6.27], [2.68, 5.91, 7.53], [2.75, 1.01, 3.95], [8.5, 9.57, 2.81], [10.74, 5.45, 10.68], [5.12, 3.43, 7.12], [5.32, 2.12, 3.88], [5.48, 10.53, 1.36], [2.39, 1.74, 1.4], [2.81, 1.17, 9.44], [7.76, 10.8, 10.46], [7.21, 7.52, 3.77], [7.16, 8.31, 6.29], [5.31, 7.69, 10.26], [7.9, 5.81, 5.76], [3.16, 9.43, 9.31], [1.35, 4.01, 1.18]], "W": [[6.46, 2.4, 7.72], [6.29, 6.74, 5.37], [8.34, 3.52, 2.12], [1.65, 8.59, 8.71], [10.08, 1.25, 5.94]]}}, "density": {"method": "The volume that VASP's r²SCAN+rVV10 gave after the learned potential's quench.", "known_error": "It was 4% from the measured density (root mean square) in 45 oxide glasses and dense films.", "g_per_cm3": 6.48}, "thermal_conductivity": {"method": "Calculated by the harmonic theory of Allen and Feldman, in r²SCAN+rVV10 without spin, by our plane-wave PAW DFT code. That relaxed the cell's atoms again at its volume, to 0.003 eV/Å, and found its force constants by perturbation theory, at 500 eV and Γ. They were interpolated to 4×4×4 wavevectors, with the long-ranged forces of the Born charges. A mode's diffusivity sums its couplings to the others by the heat flux, and we gave that sum's delta function a Gaussian's standard deviation of 1 meV, which is four spacings of the lower half of the modes. The modes have Bose–Einstein statistics, and the structure is frozen at every temperature. Anharmonicity, the long free paths of sound waves, any electrons' heat and a film's interfaces are left out.", "known_error": "It usually reads low, and it failed its check on films. For about 55 bulk oxide glasses at room temperature, it gave a median 0.8 of the measured value, and 0.65 to 1.1 for eight in ten. About a quarter of those were measured as diffusivities, which we multiplied by our own heat capacities. For 19 oxide and nitride films the median was 0.8 too, but that range was 0.5 to 1.6, and it predicted the changes between one laboratory's films no better than assuming none. In–Zn and In–Ga–Zn oxides read 0.45 to 0.75, and no oxide of Hf or Zr could be checked. Other temperatures are nearly unchecked, and the cold values can be much lower still, as Si₃N₄'s was at 100 K.", "at_300_k_w_per_m_k": 0.772, "along_x_y_and_z_at_300_k_w_per_m_k": [0.781, 0.791, 0.743], "by_temperature_w_per_m_k": {"100 K": 0.421, "150 K": 0.562, "200 K": 0.659, "250 K": 0.726, "300 K": 0.772, "400 K": 0.828, "500 K": 0.858, "600 K": 0.876}}, "dielectric_response": {"method": "Perturbation theory in r²SCAN+rVV10 by our DFT code, on a shifted 2×2×2 mesh, with the ions' part from the harmonic modes at Γ. One soft mode can dominate that part in a cell.", "known_error": "These weren't themselves checked against measurements. In 356 oxide cells both constants were a median 2% above those of a method in VASP, whose static constant erred by about 25% against measured oxides. That one was 1.6 to 1.8 times too high for five of nine films with much La or Zr, and only 0.4 to 0.6 of the four highest measured constants, those of Nb₂O₅, SrTa₂O₆, LaLuO₃ and a bismuth borate.", "electronic_dielectric_constant": 4.23, "static_dielectric_constant": 23.2, "mean_born_charges_e": {"In": 3.31, "Mg": 2.19, "O": -2.13, "W": 5.64}}, "run_times": ["r²SCAN+rVV10 relaxation, perturbation theory with a field and Allen–Feldman sums in our DFT code (101 atoms): 600 s on 16 vCPUs (AMD EPYC)."]}